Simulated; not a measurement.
{"formula": "NaMnInF6", "space_group": "P4_2nm", "property": "refractive index and optical absorption", "method": {"name": "r²SCAN+U by independent particles, moved to HSE06's gap, without excitons, local fields, phonons or spin–orbit coupling", "program": "dft", "known_error": "We have no test on magnets, and in our tests on 54 other crystals with direct gaps over 1.2 eV, it missed the refractive index measured below the gap by 3% on average."}, "notes": ["In a magnet one shift for all transitions is crude, and those within an ion's own shell, which colour many such crystals, are missing.", "Spin–orbit coupling, which is left out, may change the gap and this spectrum.", "The onsets share the error of HSE06's gap. We have no test on such salts of divalent manganese, and in our tests on ten ionic halides without moments, to which it gave 4 to 6 eV, HSE06 was 1.1 to 2.6 eV narrower than the measured band gap.", "The remaining notes are on the crystal's structure and ground state.", "In our tests on five chlorides and bromides, the gap in r²SCAN with a U was up to 1.5 eV too narrow. We have tested no fluoride, whose gap may be several eV too narrow.", "r²SCAN+U can choose the wrong magnetic order, or give one to a crystal that really has none."], "caution": "The crystal's structure or ground state is in some doubt; see the notes after the results.", "values": {"refractive_index_at_long_wavelengths": 1.45, "electronic_permittivity": 2.11, "refractive_index_at_589_nm": 1.46, "refractive_index_at_589_nm_by_polarisation": {"across c": 1.46, "along c": 1.48}, "birefringence_at_long_wavelengths": 0.02, "birefringence_at_589_nm": 0.02, "abbe_number": 64, "onset_of_direct_absorption_at_1_per_μm_eV": 4.99, "onset_above_band_gap_eV": 0.77, "onset_of_direct_absorption_at_10_per_μm_eV": 6.06, "direct_absorption_at_589_nm_per_μm": 0, "efficiency_of_an_ideal_solar_cell_0.5_μm_thick_by_direct_absorption_percent": 0.0}, "structure": {"cell": {"a": 4.98, "c": 10.022}, "sites": [["Na", "2a", 0, 0, 0], ["Mn", "2a", 0, 0, 0.3319], ["In", "2a", 0, 0, 0.6665], ["F", "4c", 0.1844, 0.1844, 0.5029], ["F", "4c", 0.2009, 0.2009, 0.8194], ["F", "4c", 0.2045, 0.2045, 0.1758]], "relaxed_in": "r²SCAN+U (U = 1.7 eV on Mn)", "starting_structure": "a calculated one from the Alexandria database"}, "ground_state": {"method": "r²SCAN+U", "program": "dft", "energy_above_hull_meV_per_atom": 0, "magnetic_order": "antiferromagnetic", "kind_of_order_is_decided_in_this_method": false}, "notes_on_the_results": {"notes": ["Every transition is moved up by 1.12 eV, which makes the least direct gap 4.22 eV, as in HSE06. That is also its band gap.", "The transition across r²SCAN+U's least direct gap is forbidden or nearly so: its Kane energy 2|p|²/m is under 0.01 eV. The first transition at that point whose mean Kane energy is 1 eV or more lies 3.01 eV higher.", "Direct absorption that is under 1 per μm, but can still matter in a thick piece, begins at the least direct gap of 4.22 eV.", "Some polarisation reaches 1 per μm at 4.93 eV, and at 5.15 eV all of them do, a spread of 0.22 eV. By axis, it is first reached at 4.94 eV across c and 5.15 eV along c.", "Up to 11 eV, the mean ε₂, smoothed by 0.1 eV, has peaks of 0.43 at 6.1 eV, 1.1 at 9.1 eV and 1.4 at 10.3 eV.", "The remaining notes are on the crystal's structure and ground state.", "The magnetic order is undecided, since the lowest states are too close to rank with confidence.", "The gap depends on the order: in r²SCAN+U and on the same k-points, another state, with a net moment of 5.0 μB per formula unit, has a gap that is 0.23 eV narrower."]}, "run_times": {"this_property": ["HSE06 single point with band energies (36 atoms, 12 k-points, bands at 5 k-points, spin-polarised): 3.0 min on 16 vCPUs (Intel Xeon).", "r²SCAN+U single point with independent-particle optics (36 atoms, 96 k-points, 285 bands, k·p interpolation between the k-points, spin-polarised): 3.5 min on 16 vCPUs (AMD EPYC).", "r²SCAN+U single point with independent-particle optics (36 atoms, 96 k-points, 1 k-point for the optics, 76 empty bands, spin-polarised): 3.6 min on 16 vCPUs (Intel Xeon).", "Together these used 2.7 vCPU-hours."]}}